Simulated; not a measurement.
{"formula": "TiTaSi", "space_group": "Fddd", "property": "orbital make-up of the electronic states", "method": {"name": "r²SCAN, with Löwdin's projections of the states", "program": "our DFT code", "known_error": "In our tests on 61 crystals, our DFT code and VASP agreed within 0.05 eV on a centre and 1 point on a share nine times in ten, but another choice of orbitals often changes a share by 10 to 60% of itself, and typically moves a centre by 0.1 eV, or by 0.3 for an early metal's d and 0.7 for a metal's p."}, "notes": ["Our DFT code projects the states on free atoms' orbitals, made orthogonal by Löwdin's method, and our own script averages over energy, so counts and shares are approximate.", "A shell's centre is the mean energy of the middle 80% of its filled states, over all its element's atoms, and its marks are the means around their 10% and 90% points. Its count includes its share of the bonds, so a formally empty shell has one too.", "Energies are from the Fermi level, and states are counted down to −17 eV. A shell may have gaps between its marks, so its centre is a mean and needn't be a level. Weight in a distant band can pull a mark far out, and the centre too.", "Densities of states are of both spins, and are converged to about 5%, except beside narrow peaks and in dips. Those at the Fermi level are averaged over about 0.1 eV, so beside a steep edge they take in its tail.", "The rest of the states lies in shells that aren't named, such as most elements' outer s, or in no orbital, as between the atoms. Most metals' empty p shells aren't projected on, so their neighbours' counts and shares take in part of that weight.", "These states are calculated without spin–orbit coupling, which would split Ta 5d."], "values": {"filled_shells": {"Ti 3d": {"electrons_per_atom": 2.9, "centre_eV": -1.66, "lower_mark_eV": -4.4, "upper_mark_eV": -0.3}, "Ta 5d": {"electrons_per_atom": 4.2, "centre_eV": -2.27, "lower_mark_eV": -5.4, "upper_mark_eV": -0.8}, "Si 3p": {"electrons_per_atom": 3.0, "centre_eV": -4.0, "lower_mark_eV": -7.7, "upper_mark_eV": -1.7}}, "states_at_the_fermi_level_per_eV_per_atom": 0.66, "mean_states_per_eV_per_atom_in_ranges_from_the_fermi_level": {"−1.5 to 0 eV": 0.68, "−0.3 to 0 eV": 0.6, "0 to 0.3 eV": 0.69, "0 to 1.5 eV": 0.69}, "shares_at_the_fermi_level_percent": {"Ti 3d": 56, "Ta 5d": 32, "Si 3p": 3, "the rest": 9}, "states_at_the_fermi_level_per_eV_per_atom_of_its_element": {"Ti 3d": 1.12, "Ta 5d": 0.65, "Si 3p": 0.058}}, "structure": {"origin_choice": 2, "cell": {"a": 4.998, "b": 8.63, "c": 17.552}, "sites": [["Ti", "16f", 0.125, 0.2961, 0.125], ["Ta", "16g", 0.125, 0.125, 0.5465], ["Si", "16g", 0.125, 0.125, 0.0008]], "relaxed_in": "r²SCAN", "starting_structure": "a calculated one from the Alexandria database"}, "ground_state": {"method": "r²SCAN", "program": "our DFT code", "energy_above_hull_meV_per_atom": 0, "magnetic_order": "none"}, "notes_on_the_results": {"notes": ["Within 1.5 eV of the Fermi level the density of states, per eV and atom and averaged over about 0.1 eV, is highest (1.17) at the lower end of that range. Within 1.5 eV of the Fermi level it is lowest (0.38) at −0.60 eV."]}, "run_times": {"this_property": ["Our DFT code, r²SCAN single point with density of states (12 atoms, 9×9×9 k-mesh, 16×16×16 k-mesh for the density of states): 47 s on 16 vCPUs (AMD EPYC)."]}}